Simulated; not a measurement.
{"step": "chain-C6* → 2 CCC*", "abbreviations": {"chain-C6": "a chain of bare carbon atoms, C6"}, "face": "IrAl(110)", "about": "Part of a survey of atoms and small clusters of C, B, Si and P, some with N or O, which a precursor or co-reactant might leave in the thermal atomic layer deposition of IrAl on itself. The slab was cut from the crystal at rev-vdW-DF2's lattice (a = 3.006 Å), and is 6.5 Å thick, with its lowest 50% of atoms held and Al and Ir outermost. In rev-vdW-DF2 it had the lowest surface energy, by only 1 to 3%, of 8 endings of 5 low-index faces that aren't polar, each in its smallest cell, at chemical potentials midway between those of the film's equilibria with its two neighbouring solids. In rev-vdW-DF2's tests of this slab with Cl, CO and an adatom, a finer k-mesh than the energies' moved an energy of adsorption by up to 0.04 eV (2.2%), a wider cell (where the site was the same) by 0.02 eV (1.0%), and more held layers by 0.08 eV (4.1%), where the percentages are of those energies' mean size.", "method": "Plane-wave PAW DFT in our DFT code. rev-vdW-DF2 made the structures and vibrations, from starts that learned potentials proposed, and r²SCAN+rVV10, optB88-vdW and RPBE are single points on those structures. optB88-vdW is close kin to rev-vdW-DF2, so their agreement shows little, and RPBE has no dispersion, so it binds large fragments too weakly. A star marks what is adsorbed. Each fragment is alone in its cell on a clean face, where a film that grows is crowded and rough. Energies are electronic, with no zero-point energy unless they say so. The slab is Al32Ir32, with its lowest 32 atoms held, in a cell of 1.02 nm² by 22.5 Å, with a dipole correction. Its k-mesh is 2×2 shifted for structures and 3×3 for energies, which are extrapolated from a Gaussian smearing of 0.2 eV. Each energy had a search for lower electronic states. rev-vdW-DF2's also tested for a magnet, and the other methods have spin only where it found one. Wavenumbers are with the slab held still, so by the reduced mass the stretch of a bond to one of its atoms is too low, by up to about half where that atom is much the lighter. Reactants and products are each at their lowest found, and apart, from runs that aren't among those timed here. Atoms count as bonded within 1.22 times the sum of their covalent radii plus 0.1 Å, and hollows of different stacking aren't told apart.", "search": "The learned potential PET-MAD began 18 scans and 40 guesses with the bonds half made, and refined the lowest, which it also tried at 24 other places. Another learned potential climbed from 32 copies of the lowest tops. DFT tried 3 of the lowest paths, and a lower one may exist. Moves between sites and conformers are taken to be faster than the step. One calculator jumped between all these structures, which is the likely cause of any warning on its trajectory's energy.", "known_errors": ["Against 15 barriers of small molecules on Ru, Rh, Ir and NiAl, derived from measurements (three are those of functionals that match molecular beams, one of them RPBE), the mean absolute error was 0.41 eV (46% of the mean size) in rev-vdW-DF2, 0.50 (55%) in r²SCAN+rVV10, 0.35 (39%) in optB88-vdW and 0.16 (18%) in RPBE. On average rev-vdW-DF2 put the 7 from the gas 0.56 eV (77%) too low, the 5 splittings on the surface 0.29 eV (31%) too low and the 3 recombinations 0.28 eV (22%) too high. In rev-vdW-DF2, 29 differences between them of over 0.2 eV (0.87 on average) were 58% off, and 86% had the right sign. So rev-vdW-DF2 missed our pass mark (0.2 eV and 25%, with differences under 50% off and 85% right in sign). RPBE met it. Trends between faces are barely tested. No measured case had a halogen, a precursor or a large ligand, or was on Mo or a silicide.", "No measured case had B, Si, P, a bare cluster or a C–C scission, and the error in an energy of formation grows with each atom.", "A random 162 steps were searched again on PET-MAD alone, about three times as hard and from another seed. In rev-vdW-DF2 its top was over 0.1 eV lower (about 14% of a typical barrier) in 24, and that much higher in 11. Only 10 of the lower ones were converged saddles that lead to the products, and those were at most 0.5 eV lower.", "As a test of the program alone, VASP made r²SCAN+rVV10 single points on the same structures for 1099 steps of smaller fragments without spin. Its barriers differed from our DFT code's by a mean 0.004 eV (0.6% of their mean size), and by at most 0.03."], "outcome": "The top is a saddle that was converged on DFT's forces, with a negative curvature along its mode. DFT relaxations from its two sides gave the structures before and after it. Those could stop at 0.05 eV/Å, so either may be a shelf and no true minimum.", "top_above_the_reactants_eV": {"rev-vdW-DF2": 1.81, "r²SCAN+rVV10": 1.78, "optB88-vdW": 1.85, "RPBE": 1.91, "range": "0.13 eV, 7% of their mean size (0.07 eV without RPBE)"}, "reaction_energy_eV": {"rev-vdW-DF2": 0.82, "r²SCAN+rVV10": 0.67, "optB88-vdW": 0.85, "RPBE": 0.71, "range": "0.18 eV, 24% of their mean size (0.18 eV without RPBE)", "signs": "agree"}, "rates": {"about": "By transition-state theory, at kT/h over the highest in free energy of the top and the two sides, with no tunnelling, diffusion or count of equivalent paths. Where two fragments meet, a constant is per site, and is to be multiplied by both coverages. The adsorbate's atoms vibrate harmonically on a rigid slab, with imaginary modes and those under 50 cm⁻¹ raised to that, which understates the entropy of what is loosely bound.", "°C": [200, 300, 400], "forward": {"rev-vdW-DF2_zero_point_change_to_the_top_eV": -0.05, "rev-vdW-DF2_prefactor_over_the_top_at_300_°C_per_s": "2.4e+12", "log10_rate_constant_per_s": {"rev-vdW-DF2": [-6.4, -3.1, -0.8], "r²SCAN+rVV10": [-6.1, -2.9, -0.6], "optB88-vdW": [-6.8, -3.5, -1.1], "RPBE": [-7.5, -4.0, -1.6], "range": [1.4, 1.1, 1.0], "range_without_RPBE": [0.7, 0.6, 0.5]}}, "backward": {"rev-vdW-DF2_zero_point_change_to_the_top_eV": -0.04, "rev-vdW-DF2_prefactor_over_the_top_at_300_°C_per_s": "3.0e+12", "log10_rate_constant_per_s": {"rev-vdW-DF2": [2.4, 4.2, 5.4], "r²SCAN+rVV10": [1.0, 3.1, 4.5], "optB88-vdW": [2.3, 4.1, 5.4], "RPBE": [0.1, 2.3, 3.8], "range": [2.3, 1.9, 1.6], "range_without_RPBE": [1.4, 1.1, 0.9]}}}, "in_rev-vdW-DF2": {"apart": {"chain-C6*": "C to 1 Al and 2 Ir (×2); C to 1 Ir (×2)", "CCC*": "C to 1 Ir (×2)"}, "along_the_path": {"before": {"eV_against_the_top_on_the_structures_mesh": -1.66, "parting_C3–C4_Å": 1.42, "bonded": "C to 2 Al and 1 Ir (×2); C to 2 Al (×2); C to 1 Al and 1 Ir (×2)"}, "top": {"eV_against_the_top_on_the_structures_mesh": 0.0, "parting_C3–C4_Å": 2.36, "bonded": "C to 2 Al and 1 Ir (×2); C to 1 Al and 1 Ir (×2)"}, "after": {"eV_against_the_top_on_the_structures_mesh": -0.54, "parting_C3–C4_Å": 3.34, "bonded": "C to 1 Al and 1 Ir (×4)"}}, "at_the_top": {"bonds_to_the_slab_Å": {"C1–Ir(s)": [1.91], "C1–Al(s)": [2.42, 2.53], "C3–Ir(s)": [1.93], "C3–Al(s)": [2.45], "C4–Ir(s)": [1.93], "C4–Al(s)": [2.45], "C6–Ir(s)": [1.91], "C6–Al(s)": [2.42, 2.53]}, "own_bonds_Å": {"C1–C2": 1.3, "C2–C3": 1.34, "C4–C5": 1.34, "C5–C6": 1.3}, "bader_charge_e": -1.98, "bader_charges_e": {"C1": -0.46, "C2": -0.22, "C3": -0.3, "C4": -0.3, "C5": -0.22, "C6": -0.46}, "work_function_eV": {"clean": 5.22, "with_it": 5.19}, "d_band_centre_of_the_bonded_atoms_when_clean_eV": -1.69, "largest_move_of_a_slab_atom_Å": 0.22, "wavenumbers_cm-1": "441i 109 215 259 262 331 340 356 403 436 440 460 547 556 1298 1300 1578 1589", "structure_Å": "C1 0.00 0.00 1.43; C2 0.91 -0.74 2.00; C3 1.69 -1.71 1.51; C4 0.33 -3.63 1.51; C5 -0.85 -3.22 2.00; C6 -1.85 -2.61 1.42; Al(s) 1.82 0.58 -0.06; Al(s) -0.04 -1.93 -0.21; Ir(s) -0.95 0.58 -0.13; Ir(s) 2.65 -2.04 -0.13; Ir(s) 0.96 -4.43 -0.13; Al(s) -1.79 -4.52 -0.06; Ir(s) -2.71 -1.91 -0.13"}}, "run_times": ["a search for a fragment's poses with the learned potential PET-MAD (70 atoms): 443 s on 16 vCPUs (AMD EPYC).", "a search for a step's saddles with the learned potential PET-MAD (70 atoms): 299 s on 16 vCPUs (Intel Xeon).", "rev-vdW-DF2 search for a saddle and its ends in our DFT code, with the learned potential PET-MAD choosing the steps, 2 runs (70 atoms): 246 to 467 s each on 16 vCPUs (AMD EPYC).", "rev-vdW-DF2 relaxation of a slab in our DFT code (64 atoms): 18 s on 16 vCPUs (AMD EPYC).", "rev-vdW-DF2 single point on a slab in our DFT code, with a search for lower electronic states, 3 runs (64 to 70 atoms): 18 to 237 s each on 16 vCPUs (AMD EPYC).", "r²SCAN+rVV10 single point on a slab in our DFT code, with a search for lower electronic states, 2 runs (64 to 70 atoms): 67 to 110 s each on 16 vCPUs (AMD EPYC).", "optB88-vdW single point on a slab in our DFT code, with a search for lower electronic states, 2 runs (64 to 70 atoms): 24 to 43 s each on 16 vCPUs (AMD EPYC).", "RPBE single point on a slab in our DFT code, with a search for lower electronic states, 2 runs (64 to 70 atoms): 18 to 27 s each on 16 vCPUs (AMD EPYC).", "searches for saddles and their ends with a learned potential, and not DFT (70 atoms): 18 s on one shared H100.", "rev-vdW-DF2 force constants of an adsorbate by finite differences in our DFT code (70 atoms): 458 s on 16 vCPUs (Intel Xeon)."]}